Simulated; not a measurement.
{"material": "amorphous Hf₅₉La₂₄Al₁₇ oxide", "family": "amorphous high-κ oxides", "design": {"base": "Hf", "second": "Al", "second_percent": 17, "third": "La", "third_percent": 24, "fourth": null, "fourth_percent": 0, "nitrogen": 0}, "nominal_atomic_percent": {"Al": 6.08, "Hf": 21.11, "La": 8.59, "O": 64.22}, "method": "One cell of this glass, which learned potentials quenched from the melt and DFT then relaxed. One cell's values scatter about the glass's. Springs kept the hot anions from pairing. So fast a quench leaves more disorder than a real glass has, and the composition may really crystallise or unmix. VASP then calculated the cells in r²SCAN+rVV10 at one k-point, without spin. A cell counts as relaxed if no force is over 0.15 eV/Å. A learned potential proposes how the ions follow a strain or a field, and directions in which it slides are pinned. That can leave one cell's modulus a fifth too high. The moduli are Voigt's averages, an upper bound. Neighbours are counted within 1.32 times the cation's usual distance to its three nearest anions, and their means are over the cations. The mean bond length averages each kind of bond's median. The formation energy is from the elements' crystals and molecules, whose runs had their own cutoff and k-meshes, with no correction. The electrons' responses are plain r²SCAN's. The spectrum is of independent electrons on a finer mesh, with the empty bands raised by HSE06's shift. Tauc's line is fitted where α is 30,000 to 200,000 per cm, and no gap is given where it ends well below the cells' lowest transitions. The index is at 633 nm, from ε∞ in a finite field, with that spectrum's dispersion.", "check_against_measurements": {"summary": "Against measurements on dense films and bulk glasses of oxides and oxynitrides, this method's mean error, and its root-mean-square error in a change, were: density 1% low and 5% (45 cases); Young's modulus 18% low and 21% (29 cases); index 1% high and 3% (34 cases); dielectric constant κ 3% low and 37% (76 cases); Tauc gap 13% low and 23% (31 cases, and 1 with no value). Over amorphous materials of all sorts, they were 1% high and 2% for 50 bond lengths, and 1% high and 13% for 53 coordination numbers. No formation energy or thermal conductivity was compared.", "properties": {"density": {"bar": "met", "least_change_taken_as_resolved": "12%"}, "Young's modulus": {"bar": "missed, with an error in a change of 21% (23% among films), against a bar of 11% and 64% for predicting no change", "least_change_taken_as_resolved": "26%"}, "refractive index": {"bar": "missed, with an error in a change of 4.1% among films, against a bar of 3.5% and 19% for predicting no change", "least_change_taken_as_resolved": "7%"}, "dielectric constant κ": {"bar": "missed, with an error in a change of 37% (45% among films), against a bar of 15% and 90% for predicting no change", "least_change_taken_as_resolved": "57%"}, "Tauc gap": {"bar": "missed, with an error in a change of 23%, against a bar of 9% and 39% for predicting no change", "least_change_taken_as_resolved": "26%"}, "mean bond length": {"bar": "missed, with an error in a change of 2.7% among films, against a bar of 2% and 22% for predicting no change", "least_change_taken_as_resolved": "4%"}, "mean coordination number": {"bar": "missed, with an error in a change of 13% (15% among films), against a bar of 10% and 69% for predicting no change", "least_change_taken_as_resolved": "17%"}}}, "atoms_in_the_cell": {"Al": 6, "Hf": 21, "La": 8, "O": 63}, "density_g_per_cm3": 7.81, "youngs_modulus_gpa": 131.419, "mean_coordination": 6.257, "mean_bond_length_angstrom": 2.183, "formation_energy_ev_per_atom": -3.672, "static_dielectric_constant": 19.999, "refractive_index": 2.024, "tauc_gap_ev": 5.439, "bulk_modulus_gpa": 107.429, "shear_modulus_gpa": 50.697, "electronic_dielectric_constant": 3.987, "hse06_gap_between_levels_at_gamma_ev": 5.318, "failures": [], "structure_from_the_learned_potential": {"cubic_cell_side_angstrom": 10.916, "positions_angstrom": {"Al": [[6.728, 3.896, 6.708], [0.738, 8.708, 3.934], [5.689, 10.726, 3.916], [9.867, 3.801, 2.565], [4.549, 4.034, 0.22], [3.295, 4.175, 6.333]], "Hf": [[2.1, 3.427, 1.611], [3.422, 6.874, 10.898], [9.01, 9.041, 1.727], [5.757, 4.656, 3.302], [6.864, 9.665, 10.428], [5.085, 5.446, 8.463], [3.906, 2.015, 4.085], [7.064, 8.171, 7.362], [7.944, 2.574, 4.685], [10.171, 3.275, 10.419], [5.769, 0.409, 7.205], [2.76, 5.999, 3.399], [8.803, 10.274, 4.748], [6.221, 7.902, 2.533], [1.385, 6.161, 8.327], [3.55, 9.827, 8.817], [9.156, 5.123, 7.844], [10.834, 10.262, 10.198], [0.37, 6.662, 1.187], [0.574, 0.67, 2.459], [0.772, 9.915, 7.128]], "La": [[0.37, 3.125, 6.098], [9.053, 1.201, 7.944], [2.527, 2.268, 9.176], [7.628, 5.478, 0.215], [6.879, 1.672, 1.454], [3.429, 9.888, 1.459], [3.911, 7.992, 5.773], [8.931, 6.28, 4.49]], "O": [[5.273, 9.033, 3.957], [10.042, 9.964, 8.377], [2.75, 9.631, 6.867], [7.065, 4.796, 8.277], [3.607, 2.505, 0.614], [0.495, 1.025, 6.979], [8.301, 2.918, 2.724], [7.153, 8.042, 9.283], [3.702, 3.981, 3.326], [4.422, 3.737, 9.4], [10.227, 3.291, 8.409], [7.071, 0.139, 8.882], [10.392, 1.302, 10.005], [2.004, 7.624, 4.387], [9.743, 10.643, 2.858], [7.196, 6.04, 2.765], [9.874, 4.06, 4.291], [4.94, 10.238, 10.395], [4.961, 4.165, 6.812], [2.19, 4.226, 7.719], [2.808, 2.651, 5.646], [1.261, 3.573, 10.695], [1.607, 10.09, 3.297], [10.568, 8.453, 0.445], [6.776, 9.945, 1.659], [0.972, 7.942, 7.788], [5.238, 9.344, 7.556], [4.173, 0.829, 8.263], [7.302, 0.552, 3.94], [6.988, 4.574, 4.992], [5.658, 6.838, 6.947], [10.494, 7.744, 2.917], [5.282, 5.86, 10.451], [2.856, 8.72, 10.352], [4.783, 7.93, 1.168], [8.629, 3.639, 6.517], [3.406, 6.612, 8.672], [8.814, 10.303, 0.106], [1.667, 10.641, 9.034], [1.243, 0.056, 0.776], [2.216, 7.343, 1.754], [1.147, 5.038, 2.594], [4.669, 0.604, 2.702], [8.245, 3.037, 10.906], [1.345, 6.318, 10.351], [4.77, 6.47, 3.483], [7.687, 7.77, 0.935], [6.792, 2.078, 6.574], [4.841, 0.512, 5.327], [2.942, 5.597, 5.418], [9.759, 5.212, 1.498], [5.935, 3.944, 1.35], [3.33, 5.076, 1.051], [9.372, 1.262, 5.302], [5.868, 2.672, 3.851], [9.598, 5.352, 9.764], [8.469, 6.836, 6.737], [7.569, 9.942, 6.337], [2.118, 1.874, 3.032], [10.885, 5.482, 6.942], [10.882, 2.602, 1.77], [10.654, 9.376, 5.302], [8.077, 8.585, 3.667]]}}, "structure_relaxed_by_dft": {"cubic_cell_side_angstrom": 10.863, "positions_angstrom": {"Al": [[6.723, 3.885, 6.691], [0.73, 8.649, 3.924], [5.68, 10.672, 3.865], [9.809, 3.766, 2.53], [4.516, 4.012, 0.191], [3.297, 4.149, 6.309]], "Hf": [[2.098, 3.391, 1.605], [3.415, 6.843, 10.841], [8.977, 8.996, 1.74], [5.757, 4.619, 3.271], [6.802, 9.541, 10.426], [5.064, 5.448, 8.398], [3.895, 1.993, 4.086], [7.027, 8.159, 7.355], [7.913, 2.556, 4.654], [10.132, 3.327, 10.393], [5.745, 0.392, 7.173], [2.759, 5.948, 3.368], [8.757, 10.232, 4.749], [6.196, 7.839, 2.543], [1.358, 6.147, 8.283], [3.518, 9.747, 8.771], [9.128, 5.138, 7.796], [10.769, 10.224, 10.155], [0.379, 6.614, 1.159], [0.563, 0.669, 2.48], [0.743, 9.887, 7.103]], "La": [[0.378, 3.128, 6.044], [8.981, 1.25, 7.968], [2.451, 2.234, 9.084], [7.572, 5.477, 0.163], [6.841, 1.648, 1.392], [3.388, 9.817, 1.477], [3.902, 7.944, 5.725], [8.931, 6.256, 4.508]], "O": [[5.235, 8.989, 3.932], [9.946, 9.954, 8.335], [2.702, 9.544, 6.83], [7.052, 4.808, 8.254], [3.602, 2.479, 0.611], [0.51, 1.056, 6.982], [8.24, 2.915, 2.679], [7.054, 7.902, 9.268], [3.694, 3.95, 3.315], [4.356, 3.737, 9.318], [10.22, 3.336, 8.381], [7.028, 0.056, 8.85], [10.354, 1.327, 9.976], [1.98, 7.555, 4.368], [9.69, 10.586, 2.861], [7.206, 5.987, 2.732], [9.824, 4.031, 4.247], [4.898, 10.166, 10.365], [4.96, 4.14, 6.78], [2.163, 4.232, 7.665], [2.809, 2.613, 5.66], [1.275, 3.57, 10.639], [1.601, 10.033, 3.303], [10.522, 8.418, 0.444], [6.725, 9.896, 1.691], [0.886, 7.938, 7.832], [5.191, 9.267, 7.525], [4.141, 0.793, 8.235], [7.285, 0.558, 3.908], [6.979, 4.554, 4.972], [5.666, 6.801, 6.87], [10.441, 7.686, 2.9], [5.237, 5.806, 10.389], [2.803, 8.677, 10.324], [4.799, 7.886, 1.125], [8.606, 3.627, 6.505], [3.388, 6.644, 8.578], [8.743, 10.261, 0.124], [1.643, 10.587, 8.995], [1.226, 0.067, 0.789], [2.224, 7.306, 1.745], [1.13, 5.011, 2.573], [4.638, 0.612, 2.679], [8.179, 3.025, 10.756], [1.376, 6.273, 10.304], [4.77, 6.437, 3.443], [7.642, 7.752, 0.927], [6.771, 2.065, 6.574], [4.838, 0.487, 5.298], [2.97, 5.567, 5.389], [9.747, 5.097, 1.371], [5.908, 3.921, 1.319], [3.322, 5.05, 1.067], [9.351, 1.257, 5.297], [5.847, 2.655, 3.864], [9.612, 5.426, 9.693], [8.436, 6.845, 6.711], [7.491, 9.922, 6.306], [2.081, 1.88, 3.075], [10.826, 5.499, 6.823], [10.826, 2.57, 1.746], [10.592, 9.315, 5.284], [8.033, 8.532, 3.673]]}}, "run_times": ["melt and quench on the learned potential PET-MAD-S 1.6 (with VASP's single points, to correct its pressure), 6 runs (98 to 103 atoms): 3,618 to 9,944 s each on 4 vCPUs (AMD EPYC, Intel Xeon).", "r²SCAN+rVV10 relaxation in VASP, 6 runs (98 to 103 atoms): 651 to 1,550 s each on 16 vCPUs (AMD EPYC).", "r²SCAN response to a field in VASP, 4 runs (98 to 103 atoms): 1,856 to 2,552 s each on 16 vCPUs (AMD EPYC).", "r²SCAN+rVV10 force constants in VASP, 4 runs (98 to 103 atoms): 1,028 to 1,394 s each on 16 vCPUs (AMD EPYC).", "r²SCAN+rVV10 elastic constants in VASP, 6 runs (98 to 103 atoms): 1,202 to 4,630 s each on 16 vCPUs (AMD EPYC, Intel Xeon).", "HSE06 levels in VASP, 4 runs (98 to 103 atoms): 217 to 456 s each on 16 vCPUs (AMD EPYC, Intel Xeon).", "r²SCAN optical spectrum in VASP, 4 runs (98 to 103 atoms): 873 to 1,263 s each on 16 vCPUs (AMD EPYC)."]}